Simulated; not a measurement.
{"formula": "Cu6TaNbS8", "space_group": "P-4m2", "property": "second-order optical susceptibility", "method": {"name": "r²SCAN perturbation theory to third order, for the electrons at low frequency with the ions held", "program": "The DFT code, with our own scripts for the figures over directions", "known_error": "In our tests on 17 crystals with gaps over 1.5 eV in r²SCAN, a main entry was typically 15% from the one measured with infrared light and at worst 3 times it, in NaNO₂, and small entries were far rougher."}, "notes": ["The response has local fields but no excitons, and keeps r²SCAN's own gap, which is about 2.0 eV on its k-mesh, though a mesh can miss the band edges.", "d is half of χ⁽²⁾, in Voigt's notation with x, y and z along a, b and c. Symmetry, and Kleinman's at low frequency, gives the entries that aren't listed, and all change sign in the inverted crystal.", "A powder's d is Kurtz and Perry's root mean square over orientations, which ignores phase matching. The largest d is a size, without its sign.", "Copper's filled 3d levels lie too high in r²SCAN, which often makes the gap far too narrow, so the electrons' response may be several times too large.", "A direction in square brackets is a lattice vector's.", "The values leave out spin–orbit coupling.", "The remaining notes are on the crystal's structure and ground state.", "r²SCAN puts Cu's and Ag's filled d levels too high, so such a compound's gap is typically 0.6 to 1.1 eV too narrow, and can close."], "values": {"powder_d_pm_per_V": 6.02, "largest_d_with_pump_and_harmonic_polarised_alike_pm_per_V": 8.23, "light_polarised_for_that_d": "along [101]", "d_pm_per_V": {"d31": -7.13}, "refractive_indices_for_light_polarised": {"across c": 2.442, "along c": 2.443}, "miller_ratio_pm_per_V": 0.049}, "structure": {"cell": {"a": 7.763, "c": 5.489}, "sites": [["Cu", "1a", 0, 0, 0], ["Cu", "1b", 0.5, 0.5, 0], ["Cu", "4i", 0.2495, 0.2495, 0.5], ["Ta", "1c", 0.5, 0.5, 0.5], ["Nb", "1d", 0, 0, 0.5], ["S", "4j", 0.243, 0, 0.2569], ["S", "4k", 0.2574, 0.5, 0.2575]], "relaxed_in": "r²SCAN", "starting_structure": "a calculated one from the Materials Project"}, "ground_state": {"method": "r²SCAN", "program": "dft", "energy_above_hull_meV_per_atom": 0, "magnetic_order": "none"}, "notes_on_the_results": {"notes": ["Miller's ratio is the powder's d over the cube of the mean linear susceptibility. The run bounds its own numerical error at 0.01 pm/V in an entry of d."]}, "run_times": {"this_property": ["r²SCAN DFPT Raman tensors and χ⁽²⁾ with their ground state (16 atoms, 45 k-points, 150-point k-mesh for the density and further k-points of its own for the field's response): 2.6 min on 16 vCPUs (Intel Xeon)."]}}